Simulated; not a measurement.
{"property": "adsorption energy", "adsorbate": "MoOCl4", "adsorbate_name": "tetrachlorooxomolybdenum", "adsorbate_formula": "Cl4MoO", "surface": "TiN(111), with a full layer of NH in the places of the next N", "series": ["Adsorption of compounds of Mo on TiN(111), with a full layer of NH in the places of the next N, changing the ligands", "Adsorption of MoOCl4 on TiN(111), changing how the surface is ended"], "definition": "The energy of the slab with one adsorbate, less those of the relaxed clean slab and the free adsorbate, so that a negative one means binding. It has no zero-point, thermal or spin–orbit term.", "method": "Plane-wave PAW DFT, with a dipole correction and Gaussian smearing of 0.2 eV, extrapolated to none. r²SCAN+rVV10 relaxed the slabs at a cutoff of 570 eV with a shifted 2×2 mesh, and their energies are single points with a shifted 3×3 mesh. rev-vdW-DF2 and vdW-DF2 each relaxed the lowest structure and its references again, with no search of its own (so a looser form may be lower in it) and with the slab scaled to its own lattice, at 510 eV (570 for vdW-DF2). The free adsorbate is in a box, at Γ with 0.01 eV of smearing. The DFT code's cutoffs are the middle of a smooth edge, and its single points have its search for lower electronic states. Its runs with the adsorbate are spin-polarised, with a free moment.", "slab": "The slab was cut from the bulk crystal, with 7 atomic layers, of which 4 are Ti. The lowest 3 are held at the bulk's places. A held layer of O covers its back. Its cell has 48 Ti, 48 N, 12 H and 12 O, and one adsorbate on one side, which is 1.08 per nm².", "search": "The learned potential PET-MAD with D3 and another learned potential proposed poses from 208 starts and 48 further moves. DFT took a few steps in 10 trials, and went on to relax 4. The search was for the whole molecule, and didn't look for its reactions, whose products may lie much lower. Starts were put in contact, so a barrier may lie between the gas and a structure here.", "known_errors": "This sort of face wasn't checked against measurements. On others r²SCAN+rVV10 mostly bound small adsorbates too strongly, with mean errors of 23% for atoms, radicals and CO on bare metals, 31% for other molecules there and 41% on bare conducting compounds. Against the RPA on its own structures, on Cu, Ru, Mo and TiN, r²SCAN+rVV10 bound molecules more strongly by 0.42 eV on average (44%, in 38 cases), and atoms and radicals by 0.45 eV (12%, in 17). rev-vdW-DF2 did so by 21% and 13%. In 70 random cases, two searches that were at least as thorough as this one differed by over 0.05 eV in five (by up to 1.2 eV, or about 50%), and in a sixth only one of them found a minimum with the molecule whole. So a lower structure is missed in a few per cent or more. In 25 cases, 1.3 to 2 times the area moved the energy by 0.02 eV on average (1%), and 0.19 at most. On ten metallic faces two more held layers moved CO's and O's energies by 0.06 eV on average (2%), and by 0.13 at most.", "notes": ["The full, ordered layer is an idealised ending."], "adsorption_energy_eV": {"r²SCAN+rVV10": -2.89, "rev-vdW-DF2": -2.35, "vdW-DF2": -2.5}, "log10_of_the_desorption_rate_per_s": {"about": "Only an estimate, which takes the binding energy for the barrier. Its prefactor of 1e16 per second is assumed, and could be off by two or three powers of ten. Each 0.1 eV of error in the energy is about another, and r²SCAN+rVV10 mostly binds too strongly, so the true rate is probably higher, and may lie outside the range. A reaction may come first.", "150 °C": {"r²SCAN+rVV10": -18, "range_over_the_functionals": [-18, -12]}, "300 °C": {"r²SCAN+rVV10": -9, "range_over_the_functionals": [-9, -5]}}, "in_r²SCAN+rVV10": {"geometry": {"about": "A bond here is a distance within 0.4 Å of the sum of two covalent radii, or 0.3 Å with H.", "binding": "No atom of it is within bonding distance of the surface. It accepts 5 hydrogen bonds.", "hydrogen_bonds_ang": [{"surface N–H···Cl": 2.46}, {"surface N–H···Cl": 2.52}, {"surface N–H···Cl": 2.56}, {"surface N–H···Cl": 2.56}, {"surface N–H···Cl": 2.58}], "height_of_its_lowest_Cl_over_the_outermost_N_ang": 3.04, "its_most_changed_bonds_free_and_adsorbed_ang": {"Mo–Cl": [[2.289, 2.367], [2.289, 2.366], [2.289, 2.365], [2.289, 2.365]], "Mo–O": [[1.651, 1.644]]}, "largest_move_in_the_slab_but_for_H_ang": {"N": 0.03}, "shortest_distance_to_its_periodic_images_ang": 5.88}, "parts_of_the_energy_eV": {"straining_the_slab": 0.11, "straining_the_adsorbate": 0.22, "between_its_periodic_images_without_the_slab": -0.01, "joining_the_two_in_those_shapes": -3.21}, "rVV10's_term_within_the_whole_eV": -0.48, "bader_charges_e": {"net_on_the_adsorbate's_atoms": -0.85, "at_its_closest_bonds_before_and_after": {"surface H (which had bonds to 1 N)": [0.35, 0.42], "adsorbate Cl (which had bonds to 1 Mo)": [-0.44, -0.59]}}, "dipole_of_the_free_adsorbate_debye": 0.21, "work_function_clean_and_covered_eV": [2.49, 5.5], "moments_muB": {"free_adsorbate": 0.0, "clean_slab": 0.0, "slab_with_the_adsorbate": 1.0, "of_which_on_the_adsorbate_by_hirshfeld": 0.98}, "vibrations": {"about": "Harmonic and unscaled. The slab is fixed. Modes against the surface are rough, and those under 100 cm⁻¹ aren't listed.", "free_per_cm": [1054, 408, 406, 394, 307, 260, 259, 224, 175, 158, 157], "adsorbed_per_cm": [1066, 356, 355, 345, 272, 230, 229, 184, 161, 159, 155], "change_of_zero_point_energy_on_adsorption_eV": 0.0}, "other_relaxed_structures": [{"binding": "No atom of it is within bonding distance of the surface. It accepts 6 hydrogen bonds.", "spin": "Unlike the main structure, this one was calculated without spin, and wasn't tested for a magnetic state."}, {"binding": "No atom of it is within bonding distance of the surface. It accepts 6 hydrogen bonds.", "spin": "Unlike the main structure, this one was calculated without spin, and wasn't tested for a magnetic state."}], "structure": {"about": "In Å, from the slab's nearest atom, with z along the outward normal.", "cell_ang": [[10.347, 0.0, 0.0], [-5.174, 8.961, 0.0], [0.0, 0.0, 31.0]], "adsorbate": ["Mo -1.40 -0.70 2.71", "O -1.40 -0.70 4.36", "Cl -1.07 1.54 2.04", "Cl -3.65 -0.37 2.05", "Cl 0.85 -1.03 2.07", "Cl -1.72 -2.94 2.04"], "nearest_atoms_of_the_slab": ["H 0.00 0.00 0.00", "H -2.77 -1.55 0.00", "H -0.16 -2.95 0.01", "H -2.65 1.45 0.02", "H -5.19 -0.04 0.01", "H -0.13 2.88 0.01", "H 2.39 -1.50 0.02", "H -2.66 -4.41 0.02", "N -0.10 -0.01 -1.02", "N -2.69 -1.51 -1.02", "N -2.69 1.48 -1.00", "N -0.10 -2.99 -1.01", "N -5.27 -0.01 -1.00", "N -0.10 2.97 -1.00", "N 2.48 -1.50 -1.00", "N -2.69 -4.49 -1.00", "H 2.44 1.46 0.02", "H -5.25 -2.97 0.02", "H -2.69 4.45 0.02"]}}, "as_the_other_functionals_relaxed_it": {"rev-vdW-DF2": {"lattice_longer_by_percent": 0.1, "binding": "No atom of it is within bonding distance of the surface. It accepts 4 hydrogen bonds.", "distance_from_its_Mo_to_H_ang": 3.07}, "vdW-DF2": {"lattice_longer_by_percent": 2.5, "binding": "No atom of it is within bonding distance of the surface. It accepts 3 hydrogen bonds.", "distance_from_its_Mo_to_H_ang": 3.18}}, "orbital_levels_from_the_vacuum_eV": {"about": "An empty level within 1.2 eV of the vacuum is left out.", "r²SCAN+rVV10": {"free_adsorbate": {"highest_filled": -7.88, "lowest_empty": -6.22}}}, "runs_below": "They are those on the slab with its adsorbate, and any that ran out of memory. The references' had like inputs, and are left out with their warnings. The first steps were stopped after six on purpose, which the DFT code can call a failure.", "run_times": ["relaxations with a learned potential, and not DFT (126 atoms): 19 s on one shared H100.", "search for poses with the learned potential PET-MAD-S 1.6.0 and D3 (126 atoms): 1,301 s on 16 vCPUs (AMD EPYC).", "r²SCAN+rVV10 first steps from several poses in the DFT code, 3 runs (126 atoms): 362 to 894 s each on 8 vCPUs (AMD EPYC).", "r²SCAN+rVV10 relaxation, 3 runs (126 atoms): 136 to 1,398 s each on 8 vCPUs (AMD EPYC).", "r²SCAN+rVV10 forces at displaced structures, for vibrations, in the DFT code (126 atoms): 2,648 s on 8 vCPUs (AMD EPYC).", "r²SCAN+rVV10 single point (126 atoms): 1,062 s on 16 vCPUs (AMD EPYC).", "run in the DFT code that needed more memory: 873 s on 16 vCPUs (Intel Xeon).", "r²SCAN+rVV10 single point (126 atoms): 435 s on 32 vCPUs (Intel Xeon).", "r²SCAN+rVV10 single point, 3 runs (126 atoms): 573 to 1,559 s each on 8 vCPUs (AMD EPYC, Intel Xeon).", "run in the DFT code that needed more memory, 3 runs: 174 to 1,536 s each on 8 vCPUs (AMD EPYC, Intel Xeon).", "rev-vdW-DF2 relaxation (126 atoms): 503 s on 8 vCPUs (AMD EPYC).", "rev-vdW-DF2 single point (126 atoms): 1,045 s on 16 vCPUs (Intel Xeon).", "vdW-DF2 relaxation (126 atoms): 715 s on 16 vCPUs (Intel Xeon).", "vdW-DF2 single point (126 atoms): 319 s on 16 vCPUs (AMD EPYC).", "r²SCAN+rVV10 forces at displaced structures, for vibrations, in the DFT code (126 atoms): 2,285 s on 16 vCPUs (AMD EPYC)."]}